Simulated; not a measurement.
{"formula": "Hf2Si", "space_group": "I4/mcm", "property": "optical response and colour of a metal", "method": {"name": "r²SCAN", "program": "dft", "known_error": "In our tests on 21 metals, its reflectance near 633 nm missed the measured one by 4 percentage points in the median, but by 19 to 28 in copper, TiN and AuAl₂, and in an earlier test by 38 in VN."}, "notes": ["The spectrum is that of independent particles, without local fields or spin–orbit coupling. The free electrons' damping isn't calculated, but taken as 0.1 eV. The transitions between bands are smeared by 0.1 eV, and their lifetimes, which would smooth peaks and dips, are left out.", "A reflectance is a flat surface's at normal incidence, and the colour is that of its mirror reflection in daylight. They and ε are means over polarisations. The film is free-standing and has that mean ε, and the sunlight is AM1.5G. The sphere is far smaller than the wavelength, and a value for a range is a mean over photon energy. The dip is the lowest clear local minimum from 390 to 750 nm, and its place is only rough.", "The lowest plasmon is taken as the first energy at which ε₁ rises through zero with an ε₂ under 2, or under 5 if that zero is sharp. The strongest peak of energy loss can lie far higher. Over 8 eV ε₁ often grazes zero, so the plasmon can be many eV wide, and another zero could have counted. Its energy hasn't been tested against measurement."], "structure": {"cell": {"a": 6.556, "c": 5.171}, "sites": [["Hf", "8h", 0.1568, 0.6568, 0], ["Si", "4a", 0, 0, 0.25]], "relaxed_in": "r²SCAN", "starting_structure": "a calculated one from the Materials Project"}, "values": {"unscreened_plasma_energy_of_free_electrons_eV": 3.61, "least_unscreened_plasma_energy_over_polarisations_eV": 2.79, "polarisation_of_plasmon_and_onset": "along c", "lowest_plasmon_eV": 19.05, "interband_onset_eV": null, "reflectance_percent": {"450 nm": 45, "550 nm": 48, "633 nm": 49, "650 nm": 49}, "permittivity_at_633_nm": {"ε1": 5.0, "ε2": 17}, "dip_in_reflectance": {"wavelength_nm": 460, "reflectance_percent": 44}, "interband_ε2": {"0.5 eV": 50, "0.75 eV": 29, "1 eV": 24, "1.25 eV": 21, "1.5 eV": 22, "2 eV": 17, "3 eV": 17, "5 eV": 8.4}, "colour_CIELAB": {"L*": 75, "a*": 0, "b*": 3, "C*": 3}, "sunlight_absorbed_by_an_opaque_piece_percent": 47, "daylight_through_a_10_nm_film_percent": 26, "width_of_hyperbolic_range_eV": 0.0, "absorption_of_a_small_sphere_in_water_um2_per_um3": {"400 to 700 nm": 13, "700 to 1350 nm": 5.2}, "mean_interband_ε2_from_800_to_2500_nm": 26}, "ground_state": {"method": "r²SCAN", "program": "dft", "energy_above_hull_meV_per_atom": 0, "magnetic_order": "none"}, "notes_on_the_results": {"notes": ["The free electrons' plasma energy is 3.61 eV (2.8 across c and 4.8 along c). The plasmon is given for light polarised along c, where the crystal conducts best. That polarisation's ε₁ first rises through zero at 2.18 eV, but with an ε₂ of 13 that is too damped to count as a plasmon. The lowest zero that is sharp, or has little loss, is the plasmon at 19.05 eV.", "Up to 8 eV, the mean ε₂ of the transitions between bands has a local peak of 11 at 6.9 eV. For light polarised along c, the ε₂ of the transitions between bands is already over 1 at 0.3 eV, the lowest energy that is looked at, so no onset is given. A clear window, in which it stays under 1 just above the plasmon, is looked for only where the plasmon lies under 5 eV.", "At 633 nm, by axis, ε is 8.5 + 19i across c and −2.0 + 14i along c. Depending on the polarisation, it reflects 48% across c and 50% along c, a contrast of 3 points by the unrounded values.", "The absorption of a small sphere of it in water has no strong, clear peak between 0.5 and 5 eV, but rises to 52 μm² per μm³ by 5 eV. The sphere's plasmon needs ε₁ near −3.5 and a small ε₂.", "From 0.46 eV to 2.17 eV, ε₁ is negative for one polarisation and positive for another, and that is the widest of several such stretches. But to count as hyperbolic it has to be larger in size than ε₂ in both, and no such range is 0.05 eV wide. Within that stretch it comes nearest at 1.25 eV, where ε is 12 + 22i across c and −11 + 20i along c."]}, "run_times": {"this_property": ["r²SCAN single point with independent-particle optics (6 atoms, 9×9×9 k-mesh, 53 empty bands): 11 min on 4 vCPUs (AMD EPYC)."]}}